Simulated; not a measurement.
{"formula": "Cs2NaScF6", "space_group": "Fm-3m", "property": "point defect", "of": {"defect": "Mg on Na's site"}, "method": {"name": "r²SCAN supercell at one k-point, searched from several starting structures in PBEsol, corrected for its size, and set against HSE06's band edges", "program": "VASP 6.6.1, with our DFT code for the band edges and the permittivity, and pydefect 0.10.1 for the correction"}, "notes": ["Charges from +1 to −1 were calculated, in a supercell of 60 atoms whose images lie 10.8 Å apart. There, at one mean-value k-point, away from Γ, VASP relaxed eleven defect structures with PBEsol, and then, with r²SCAN, the best at each charge that the defect held. A relaxation stops, often at its first step in the second functional, once it is predicted to gain under 4 meV more in the first or 8 meV in the second, and that gain is counted. One that runs out of steps may have up to 50 meV left. The size correction (after Kumagai and Oba) uses a static permittivity of 7.0.", "Only the nearest neighbours are listed, so longer bonds may be left out.", "The remaining notes are on the crystal's structure and ground state.", "The gap of a halide in r²SCAN is typically 25 to 35% too narrow, by our tests."], "caution": "Some of these results are doubtful; see the notes after them.", "values": {"stable_charges": null, "transition_levels": null, "formation_energy_with_fermi_level_at_valence_band_top_eV": null, "formation_energy_with_fermi_level_in_mid_gap_eV": null}, "structure": {"cell": {"a": 8.823}, "sites": [["Cs", "8c", 0.25, 0.25, 0.25], ["Na", "4a", 0, 0, 0], ["Sc", "4b", 0.5, 0.5, 0.5], ["F", "24e", 0.2697, 0, 0]], "relaxed_in": "r²SCAN", "starting_structure": "a calculated one from the Materials Project"}, "ground_state": {"method": "r²SCAN", "program": "our DFT code", "energy_above_hull_meV_per_atom": 0, "magnetic_order": "none"}, "notes_on_the_results": {"notes": ["The band edges are HSE06's, by our DFT code, 9.4 eV apart. Aligned by the mean electrostatic potential, HSE06's valence-band top lies 1.02 eV below r²SCAN's, and its conduction-band bottom 0.71 eV above r²SCAN's, whose gap is 7.72 eV with the supercell's settings. Unless it is said below, a deep level stays put while those edges move, so its depth changes by that edge's shift.", "The defect's levels aren't settled, since at a charge of 0 a run didn't finish or didn't settle.", "The study goes on without counting those runs of the defect, so none of the numbers below is settled. As the Fermi level rises through the gap, the defect's charge goes from +1 to 0. (+1/0) lies 7.14 eV above the valence-band top and 2.30 eV below the conduction-band bottom: its electron traps itself on a single Sc (one with 6 F neighbours). That comes from the closed shell's own orbital, counted from the band edge, which avoids the self-interaction that spreads such a carrier. This level moves with that edge, so HSE06's shift is no part of its depth. A missing state could only deepen the donor level.", "At a charge of +1, it has 6 F at 2.12 Å, where Na had 6 F at 2.38 Å. At a charge of 0 the defect has the trapped electron. 94% of its orbital is on one Sc. The Sc's 6 bonds to F, of 2.03 to 2.18 Å, lengthen by between 0.09 and 0.26 Å.", "Formation energy, not settled: −1.87 eV with the Fermi level in mid-gap (−6.59 eV at the valence-band top and 0.55 eV at the conduction-band bottom), under the conditions of growth that favour the defect most, with chemical potentials, counted from the elements at 0 K, of 0.00 eV for Mg and −0.49 eV for Na, in equilibrium with elemental Mg, solid Cs₂ScF₅ (structure by analogy) and solid MgF₂ from the Materials Project. Where the energy is below zero, the defect would form until it had moved the Fermi level.", "At a charge of 0 the defect can capture a hole from the valence-band top, which frees 7.14 eV. Its luminescence isn't settled, since its levels aren't, so these numbers are only for information. The atoms then move, by 3.6 amu^½ Å in mass-weighted distance, and give 1.70 eV to phonons, so the emission peaks at 5.44 eV. Of that relaxation, 0.54 eV is the correction for the cell's size, mostly for the ions' polarisation beyond it. The motion and its forces are only those within the cell. By the forces that set off that motion, the phonons' mean energy is 46 meV, and so the Huang–Rhys factor is 37. That makes the band 0.66 eV wide at half its height in the cold, and 0.78 eV at 300 K. The two states' parabolas cross 4.4 eV up, which is the classical barrier to capture without light. Any error in HSE06's gap passes into these energies.", "At a charge of 0 at least one starting structure didn't settle, or rearranged the whole cell, and is left out."], "on_the_method": {"known_error": "Twenty donors' levels were 0.15 eV from measured ones on average, but the seven deeper than 0.1 eV were 0.4 off and the worst 1.4; formation energies were 0.5 eV off for Schottky and Frenkel pairs, nearly all in halides, and a like calculation of neutral oxygen vacancies was 0.8 eV off."}}, "run_times": {"this_property": ["Our DFT code, r²SCAN single point (10 atoms, 4×4×4 k-mesh): 4 s on 4 vCPUs (AMD EPYC).", "Our DFT code, HSE06 single point with band energies (10 atoms, 3×3×3 k-mesh, bands at 3 k-points): 15 s on 16 vCPUs (AMD EPYC).", "Our DFT code, r²SCAN single point with band energies (10 atoms, 5×5×5 k-mesh, bands at 4 k-points): 4 s on 4 vCPUs (AMD EPYC).", "Our DFT code, r²SCAN DFPT Γ-point phonons, permittivity and Born charges with their ground state (10 atoms, 4×4×4 k-mesh, further k-points of its own for the field's response): 33 s on 4 vCPUs (AMD EPYC).", "pydefect, finite-size charge corrections, 16 runs: 1 to 2 s each on 4 vCPUs, summing to 31 s.", "Its runs, timed or not, include those on the perfect crystal, and any on an element, but not those behind its hull of competing phases."]}}